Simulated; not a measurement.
{"formula": "RaMnPoO6", "space_group": "P312", "property": "relaxed structure and formation energy", "method": {"name": "r²SCAN", "program": "our DFT code", "known_error": "On oxides and halides in our tests, it missed measured formation enthalpies by 0.07 eV per atom and volumes by 1% on average."}, "notes": ["DFT took every step of the relaxation. No distortion of lower symmetry was looked for, except any that an order of spins or orbitals brings, so the crystal may be unstable against one.", "The values with spin–orbit coupling rest on a further run, with no atom moved and the spins started along c. All the others leave it out. In our tests on six compounds, our DFT code and VASP differed by 0.01 eV per atom on average in the coupling's effect on the formation energy.", "The hull is built from a list of measured and predicted phases of these elements, in the same method. Most of those were relaxed by a learned potential and then loosely by DFT, which in a few left the potential's cell as it was.", "In our tests the cohesive energies of 22 transition metals missed by 0.4 eV per atom on average, and a compound carries its elements' errors in proportion.", "Without spin–orbit coupling, which lowers free atoms of Tl, Pb, Bi and Po, the cohesive energy is too high.", "The density takes Po's mass number as 209.", "Our list of phases has no other structure of this formula, so none was compared.", "Nearly all the compounds of Po and Ra from which the hull is built are copies of like elements' compounds, so a missing competing phase is likelier than usual.", "Polonium and radium have no stable isotopes, so this crystal is radioactive.", "Its gap is called direct or indirect in the zone of the magnetic cell, which is twice as large as the crystal's primitive cell and folds its bands.", "r²SCAN can choose the wrong magnetic order, or give one to a crystal that really has none."], "caution": "Some of these results are doubtful; see the notes after them.", "values": {"formation_energy_eV_per_atom": -1.757, "energy_above_hull_meV_per_atom": 59, "cohesive_energy_eV_per_atom": 4.41, "band_gap_eV": 1.6, "gap_is_direct": false, "least_direct_gap_eV": 1.65, "density_g_per_cm3": 6.75, "volume_Å3_per_atom": 16.02, "magnetic_order": "antiferromagnetic", "kind_of_order_is_decided_in_this_method": true, "net_moment_μB_per_formula_unit": 0.0, "formation_energy_with_spin_orbit_eV_per_atom": -1.678, "band_gap_with_spin_orbit_eV": 1.6, "dimensions_of_bonding": 3, "is_polar": false, "nearest_neighbours_Å": {"Mn–O": 1.91, "Po–O": 2.05, "Ra–O": 2.77}, "neighbours": {"Ra": "6 O at 2.77 Å [RaO₆ octahedron, angles 79 to 104°; 6 more O at 3.74 Å]", "Mn": "6 O at 1.91 Å [MnO₆ octahedron, angles 83 to 100°]", "Po": "6 O at 2.05 Å [PoO₆ octahedron, angles 76 to 100°]", "O": "1 Mn at 1.91 Å, 1 Po at 2.05 Å (Mn–O–Po 100°) and 1 Ra at 2.77 Å"}, "shortest_distances_of_other_pairs_Å": {"Mn–Po": 3.04}, "lowest_mixture_of_other_formulas": [{"formula": "RaMnO4", "space_group": "Pnma", "share_of_atoms": 0.667, "formation_energy_eV_per_atom": -2.18, "structure_is_by_analogy": true}, {"formula": "PoO2", "space_group": "Pbca", "share_of_atoms": 0.333, "formation_energy_eV_per_atom": -1.09, "structure_is_by_analogy": true}], "energy_above_that_mixture_meV_per_atom": 59}, "structure": {"cell": {"a": 5.27, "c": 5.994}, "sites": [["Ra", "1a", 0, 0, 0], ["Mn", "1d", "1/3", "2/3", 0.5], ["Po", "1f", "2/3", "1/3", 0.5], ["O", "6l", 0.021, 0.3971, 0.6865]], "relaxed_in": "r²SCAN", "before_relaxation": {"source": "a guess, made by putting other elements into another crystal's structure, with its cell estimated from like compounds, by learned potentials and a fit to DFT's volumes", "space_group": "P312", "cell": {"a": 5.379, "c": 5.637}, "sites": [["Ra", "1a", 0, 0, 0], ["Mn", "1d", "1/3", "2/3", 0.5], ["Po", "1f", "2/3", "1/3", 0.5], ["O", "6l", 0.0034, 0.3866, 0.6854]]}}, "notes_on_the_results": {"notes": ["Through its 6 O, Ra shares corners with 6 Mn and 6 Po. Through its 6 O, Mn shares edges with 3 Po, and corners with 6 Ra. Through its 6 O, Po shares edges with 3 Mn, and corners with 6 Ra.", "The formation energy is relative to bcc Ra, antiferromagnetic δ-Mn (lower in r²SCAN than its usual form), simple cubic Po and O₂ molecules.", "The PoO₂ in the mixture lies 73 meV per atom below a measured form, which is in space group Fm-3m (COD 1534201).", "The relaxed crystal is itself among the listed phases, one built by analogy with a form of BaMnTeO₆.", "A non-collinear magnetic order, of which none was calculated, is likely to be lower.", "Without a U, the gap in r²SCAN of a compound with moments on an open d shell can be several times too narrow."]}, "run_times": {"relaxation_and_ground_state": ["Our DFT code, r²SCAN single point, 8 runs: from 10 s (9 atoms, 4×4×4 k-mesh, light settings) to 71 s (9 atoms, 324 k-points, spin-polarised) on 4 vCPUs (Intel Xeon), summing to 5.0 min.", "Our DFT code, r²SCAN single point (18 atoms, 162 k-points, spin-polarised): 52 s on 16 vCPUs (AMD EPYC).", "Our DFT code, r²SCAN relaxation, 2 runs (9 atoms, 81 k-points, spin-polarised): 61 s (2 steps) and 4.0 min (12 steps) on 4 vCPUs (Intel Xeon).", "Our DFT code, r²SCAN single point with band energies, 3 runs (18 atoms, spin-polarised): from 45 s (24 k-points, bands at 14 k-points) to 2.7 min (162 k-points, bands at 20 k-points) on 16 vCPUs, summing to 4.6 min.", "Our DFT code, r²SCAN+SOC single point with band energies (18 atoms, 24 k-points, bands at 14 k-points): 2.4 min on 16 vCPUs (Intel Xeon).", "Together these used 2.7 vCPU-hours."]}}